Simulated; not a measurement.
{"formula": "TiS2", "space_group": "R-3m", "property": "point defect", "of": {"defect": "interstitial H"}, "method": {"name": "r²SCAN+rVV10 supercell at one k-point, searched from several starting structures in PBEsol, corrected for its size, and set against HSE06's band edges", "program": "VASP 6.6.1, with our DFT code for the band edges and the permittivity, and pydefect 0.10.1 for the correction", "known_error": "Hydrogen's levels were 0.07 eV from measured ones on average in eight semiconductors; formation energies were 0.5 eV off for Schottky and Frenkel pairs, nearly all in halides, and a like calculation of neutral oxygen vacancies was 0.8 eV off."}, "notes": ["Charges from +1 to −1 were calculated, in a supercell of 48 atoms whose images lie 10.1 Å apart. There, at one mean-value k-point, away from Γ, VASP relaxed seven defect structures with PBEsol, and then, with r²SCAN+rVV10, the best at each charge that the defect held. A relaxation stops, often at its first step in the second functional, once it is predicted to gain under 4 meV more in the first or 8 meV in the second, and that gain is counted. One that runs out of steps may have up to 50 meV left. The size correction (after Kumagai and Oba) uses a static permittivity of 6 to 130 by axis.", "H₂ is taken as no richer than at 1000 K and 1 bar, and all else is at 0 K. Steam and hydrogen's other gaseous compounds are counted only as solids at 0 K, so in a crystal that hydrogen reduces easily the true formation energy is higher.", "Only the nearest neighbours are listed, so longer bonds may be left out."], "caution": "The crystal's structure or ground state is in some doubt; see the notes after the results.", "values": {"host_band_gap_eV": 0.66, "stable_charges": [1, 0], "transition_levels": [{"charges": "+1/0", "above_valence_band_eV": 0.65, "below_conduction_band_eV": 0.0, "kind": "shallow donor"}], "formation_energy_with_fermi_level_at_valence_band_top_eV": {"+1": 0.38, "0": 1.03}, "formation_energy_with_fermi_level_in_mid_gap_eV": 0.7, "growth_for_these_energies": {"favours_the_defect": "most", "chemical_potentials_from_elements_at_0_K_eV": {"H": -0.71}, "in_equilibrium_with": ["H₂ gas at 1000 K and 1 bar"]}}, "structure": {"cell": {"a": 3.41, "c": 18.91}, "sites": [["Ti", "3a", 0, 0, 0], ["S", "6c", 0, 0, 0.4076]], "relaxed_in": "r²SCAN+rVV10", "starting_structure": "a calculated one from the Materials Project"}, "ground_state": {"method": "r²SCAN+rVV10", "program": "our DFT code", "energy_above_hull_meV_per_atom": 27, "magnetic_order": "none"}, "notes_on_the_results": {"notes": ["Aligned by the mean electrostatic potential, HSE06's valence-band top lies 0.19 eV below r²SCAN+rVV10's, and its conduction-band bottom 0.31 eV above r²SCAN+rVV10's, whose gap is 0.16 eV with the supercell's settings. Unless it is said below, a deep level stays put while those edges move, so its depth changes by that edge's shift.", "The level (+1/0) is shallow: no deeper state of its electron was found by a search that began in PBEsol, and a hydrogen-like model with a calculated band mass of 0.65 free-electron masses binds it by under 0.01 eV.", "At a charge of +1, it has 1 S at 1.36 Å.", "The remaining notes are on the crystal's structure and ground state.", "The crystal's relaxation moved far from the starting structure.", "The crystal lies 27 meV per atom above another structure of this formula, one from the Materials Project in space group P-3m1.", "In r²SCAN+rVV10, a gap as narrow as this crystal's is often half the real one, or less."]}, "run_times": {"this_property": ["Our DFT code, r²SCAN single point, 2 runs (3 atoms): 5 s (196 k-points) and 6 s (722 k-points) on 4 vCPUs (AMD EPYC).", "Our DFT code, r²SCAN single point with band energies, 3 runs (3 atoms, 432 k-points): from 5 s (bands at 8 k-points) to 7 s (bands at 214 k-points) on 4 vCPUs (AMD EPYC), summing to 17 s.", "Our DFT code, HSE06 single point with band energies (3 atoms, 256 k-points, bands at 1 k-point): 15 s on 16 vCPUs (AMD EPYC).", "Our DFT code, HSE06 single point (3 atoms, 256 k-points): 9 s on 16 vCPUs (AMD EPYC).", "Our DFT code, r²SCAN DFPT Γ-point phonons, permittivity and Born charges with their ground state (3 atoms, 722 k-points, 3,136-point k-mesh for the density and further k-points of its own for the field's response): 26 s on 16 vCPUs (AMD EPYC).", "pydefect, finite-size charge corrections, 7 runs: 3 to 4 s each on 4 vCPUs (AMD EPYC), summing to 24 s.", "Its runs, timed or not, include those on the perfect crystal, and any on an element, but not those behind its hull of competing phases."]}}